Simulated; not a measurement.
{"formula": "TaFe2", "space_group": "P6_3/mmc", "property": "cell", "units": {"volume": "Å³ per atom", "a": "Å", "c": "Å"}, "notes": ["A calculated cell leaves out zero-point and thermal expansion, unless its method names them.", "The starting structure is a calculated one from the Materials Project, with 12 atoms in the primitive cell.", "Each ground state has the lowest of a few collinear magnetic orders, which needn't be the real crystal's.", "A method without structure_from relaxed the crystal itself. Its time sums all of its runs on this crystal, with any search of magnetic orders. A method with structure_from starts from that ground state, whose runs its time leaves out, and so does one with relaxed_again_from, which then relaxes the crystal by its own method. Runs on elements and free atoms, which many crystals share, are mostly left out too. Machines differ, so like runs' times can differ severalfold. K-points are counted before symmetry."], "calculated": {"learned potentials": [{"method": "MACE-MPA-0 (a learned potential that was trained on PBE), at its own relaxed structure and not DFT's", "program": "UPET 0.3.1; MACE 0.3.16; ASE 3.30", "calculation": "a look by learned potentials", "values": {"volume": 13.15}, "vCPU_hours": 0.45, "longest_run": "The learned potentials MACE-MPA-0, PET-MAD, PET-OMat and PET-OMATPES, relaxation in each (39 atoms): 50 s on 4 vCPUs (AMD EPYC)", "time_is_shared_with": ["PET-OMATPES", "PET-OMat"]}, {"method": "PET-OMat (a learned potential that was trained on PBE), at its own relaxed structure and not DFT's", "program": "UPET 0.3.1; MACE 0.3.16; ASE 3.30", "calculation": "a look by learned potentials", "values": {"volume": 12.92}, "vCPU_hours": 0.45, "longest_run": "The learned potentials MACE-MPA-0, PET-MAD, PET-OMat and PET-OMATPES, relaxation in each (39 atoms): 50 s on 4 vCPUs (AMD EPYC)", "time_is_shared_with": ["PET-OMATPES", "MACE-MPA-0"]}, {"method": "PET-OMATPES (a learned potential that was trained on r²SCAN), at its own relaxed structure and not DFT's", "program": "UPET 0.3.1; MACE 0.3.16; ASE 3.30", "calculation": "a look by learned potentials", "values": {"volume": 13.41}, "vCPU_hours": 0.45, "longest_run": "The learned potentials MACE-MPA-0, PET-MAD, PET-OMat and PET-OMATPES, relaxation in each (39 atoms): 50 s on 4 vCPUs (AMD EPYC)", "time_is_shared_with": ["PET-OMat", "MACE-MPA-0"]}], "the local density approximation": [{"method": "LDA", "program": "our DFT code", "values": {"volume": 11.97, "a": 4.66, "c": 7.635}, "magnetic_order": "ferrimagnetic", "vCPU_hours": 12, "longest_run": "Our DFT code, LDA single point (12 atoms, 320 k-points, spin-polarised, light settings): 5.4 min on 4 vCPUs (AMD EPYC)"}], "GGAs": [{"method": "AM05", "program": "VASP 6.6.1", "values": {"volume": 12.26, "a": 4.694, "c": 7.713}, "magnetic_order": "ferrimagnetic, undecided"}, {"method": "BLYP", "program": "our DFT code", "values": {"volume": 13.46, "a": 4.833, "c": 7.986}, "magnetic_order": "ferrimagnetic, undecided", "vCPU_hours": 10, "longest_run": "Our DFT code, BLYP single point (12 atoms, 320 k-points, spin-polarised, light settings): 6.0 min on 16 vCPUs (Intel Xeon)"}, {"method": "PBE", "program": "our DFT code", "values": {"volume": 12.98, "a": 4.778, "c": 7.877}, "magnetic_order": "ferrimagnetic, undecided", "vCPU_hours": 18, "longest_run": "Our DFT code, PBE single point (12 atoms, 320 k-points, spin-polarised, light settings): 9.2 min on 16 vCPUs (Intel Xeon)"}, {"method": "PBEsol", "program": "our DFT code", "values": {"volume": 12.33, "a": 4.699, "c": 7.737}, "magnetic_order": "ferrimagnetic, undecided", "vCPU_hours": 12, "longest_run": "Our DFT code, PBEsol single point, with its SCF unconverged (12 atoms, 320 k-points, spin-polarised, light settings): 5.0 min on 4 vCPUs (AMD EPYC)"}, {"method": "PBEsol", "program": "VASP 6.6.1", "values": {"volume": 12.32, "a": 4.699, "c": 7.734}, "magnetic_order": "ferrimagnetic, undecided"}, {"method": "revPBE", "program": "our DFT code", "values": {"volume": 13.25, "a": 4.812, "c": 7.931}, "magnetic_order": "ferrimagnetic, undecided", "vCPU_hours": 17, "longest_run": "Our DFT code, revPBE single point (24 atoms, 160 k-points, spin-polarised, light settings): 7.0 min on 16 vCPUs (Intel Xeon)"}, {"method": "RPBE", "program": "our DFT code", "values": {"volume": 13.36, "a": 4.824, "c": 7.952}, "magnetic_order": "ferrimagnetic, undecided", "vCPU_hours": 22, "longest_run": "Our DFT code, RPBE relaxation (12 atoms, 320 k-points, spin-polarised, 7 steps): 12 min on 16 vCPUs (Intel Xeon)"}], "GGAs with dispersion forces": [{"method": "BEEF-vdW", "program": "VASP 6.6.1", "values": {"volume": 13.23, "a": 4.809, "c": 7.931}, "magnetic_order": "ferrimagnetic, undecided"}, {"method": "optB86b-vdW", "program": "VASP 6.6.1", "values": {"volume": 12.54, "a": 4.722, "c": 7.792}, "magnetic_order": "ferrimagnetic, undecided"}, {"method": "optB88-vdW", "program": "VASP 6.6.1", "values": {"volume": 12.72, "a": 4.744, "c": 7.833}, "magnetic_order": "ferrimagnetic, undecided"}, {"method": "PBE+D3", "program": "our DFT code", "values": {"volume": 12.51, "a": 4.719, "c": 7.784}, "magnetic_order": "ferrimagnetic, undecided", "vCPU_hours": 15, "longest_run": "Our DFT code, PBE+D3 single point (24 atoms, 160 k-points, spin-polarised, light settings): 7.9 min on 16 vCPUs (Intel Xeon)"}, {"method": "rev-vdW-DF2", "program": "VASP 6.6.1", "values": {"volume": 12.55, "a": 4.725, "c": 7.79}, "magnetic_order": "ferrimagnetic, undecided"}, {"method": "revPBE+D3", "program": "our DFT code", "values": {"volume": 12.43, "a": 4.71, "c": 7.766}, "magnetic_order": "ferrimagnetic, undecided", "vCPU_hours": 13, "longest_run": "Our DFT code, revPBE+D3 single point (12 atoms, 320 k-points, spin-polarised, light settings): 6.1 min on 16 vCPUs (Intel Xeon)"}, {"method": "rVV10", "program": "VASP 6.6.1", "values": {"volume": 13.05, "a": 4.784, "c": 7.898}, "magnetic_order": "ferrimagnetic, undecided"}, {"method": "vdW-DF-cx", "program": "VASP 6.6.1", "values": {"volume": 12.37, "a": 4.704, "c": 7.75}, "magnetic_order": "ferrimagnetic, undecided"}, {"method": "vdW-DF3-opt2", "program": "VASP 6.6.1", "values": {"volume": 12.52, "a": 4.721, "c": 7.783}, "magnetic_order": "ferrimagnetic, undecided"}], "meta-GGAs": [{"method": "LAK", "program": "VASP 6.6.1", "values": {"volume": 14.39, "a": 4.971, "c": 8.07}, "magnetic_order": "ferromagnetic"}, {"method": "MS2", "program": "VASP 6.6.1", "notes": ["In our tests on magnetic metals, MS2's runs in VASP on one structure settled in states up to 0.17 eV per atom apart."], "values": {"volume": 12.76, "a": 4.758, "c": 7.81}, "magnetic_order": "ferromagnetic"}, {"method": "revTPSS", "program": "VASP 6.6.1", "values": {"volume": 12.55, "a": 4.724, "c": 7.792}, "magnetic_order": "ferrimagnetic, undecided"}, {"method": "r²SCAN", "program": "our DFT code", "values": {"volume": 13.5, "a": 4.863, "c": 7.907}, "magnetic_order": "ferromagnetic", "vCPU_hours": 0.8, "H100_GPU_hours": 0.0038, "longest_run": "Our DFT code, r²SCAN single point (24 atoms, 160 k-points, spin-polarised, light settings): 2.5 min on 4 vCPUs (Intel Xeon 6975P-C)"}, {"method": "r²SCAN", "program": "VASP 6.6.1", "values": {"volume": 13.45, "a": 4.858, "c": 7.898}, "magnetic_order": "ferromagnetic"}, {"method": "r²SCAN", "program": "ABINIT 10.8.3", "values": {"volume": 13.49, "a": 4.862, "c": 7.909}, "magnetic_order": "ferromagnetic"}, {"method": "r²SCAN+D3", "program": "our DFT code", "values": {"volume": 13.32, "a": 4.841, "c": 7.872}, "magnetic_order": "ferromagnetic", "vCPU_hours": 1.5, "longest_run": "Our DFT code, r²SCAN+D3 single point (24 atoms, 160 k-points, spin-polarised, light settings): 61 s on 16 vCPUs (Intel Xeon)"}, {"method": "r²SCAN+D4", "program": "our DFT code", "values": {"volume": 13.42, "a": 4.854, "c": 7.892}, "magnetic_order": "ferromagnetic", "vCPU_hours": 1.5, "longest_run": "Our DFT code, r²SCAN+D4 single point (12 atoms, 320 k-points, spin-polarised, light settings): 54 s on 16 vCPUs (Intel Xeon)"}, {"method": "r²SCAN+rVV10", "program": "our DFT code", "values": {"volume": 13.36, "a": 4.846, "c": 7.88}, "magnetic_order": "ferromagnetic", "vCPU_hours": 1.4, "longest_run": "Our DFT code, r²SCAN+rVV10 relaxation (12 atoms, 320 k-points, spin-polarised, 6 steps): 37 s on 16 vCPUs (Intel Xeon)"}], "hybrid functionals": [{"method": "B3LYP", "program": "our DFT code", "values": {"volume": 14.32, "a": 4.976, "c": 8.013}, "magnetic_order": "ferromagnetic", "vCPU_hours": 117, "H100_GPU_hours": 0.0038, "longest_run": "Our DFT code, B3LYP relaxation (24 atoms, 72 k-points, spin-polarised, 6 steps): 2.0 h on 32 vCPUs (AMD EPYC)"}, {"method": "HSE06", "program": "our DFT code", "values": {"volume": 14.14, "a": 4.943, "c": 8.02}, "magnetic_order": "ferrimagnetic", "vCPU_hours": 66, "H100_GPU_hours": 0.0038, "longest_run": "Our DFT code, HSE06 relaxation (24 atoms, 72 k-points, spin-polarised, 6 steps): 58 min on 32 vCPUs (AMD EPYC)"}, {"method": "HSE06+D3", "program": "our DFT code", "values": {"volume": 13.61, "a": 4.881, "c": 7.919}, "magnetic_order": "ferromagnetic", "vCPU_hours": 14, "longest_run": "Our DFT code, HSE06+D3 relaxation (12 atoms, 100 k-points, spin-polarised, 7 steps): 18 min on 16 vCPUs (AMD EPYC)"}, {"method": "HSEsol", "program": "our DFT code", "values": {"volume": 13.7, "a": 4.892, "c": 7.929}, "magnetic_order": "ferromagnetic", "vCPU_hours": 51, "H100_GPU_hours": 0.0038, "longest_run": "Our DFT code, HSEsol relaxation (24 atoms, 72 k-points, spin-polarised, 6 steps): 44 min on 32 vCPUs (AMD EPYC)"}, {"method": "PBE0", "program": "our DFT code", "values": {"volume": 14.14, "a": 4.941, "c": 8.027}, "magnetic_order": "ferrimagnetic", "vCPU_hours": 136, "H100_GPU_hours": 0.0038, "longest_run": "Our DFT code, PBE0 relaxation (24 atoms, 72 k-points, spin-polarised, 8 steps): 2.5 h on 32 vCPUs (Intel Xeon)"}, {"method": "r²SCAN0", "program": "our DFT code", "values": {"volume": 14.27, "a": 4.95, "c": 8.07}, "magnetic_order": "ferrimagnetic", "vCPU_hours": 186, "H100_GPU_hours": 0.0038, "longest_run": "Our DFT code, r²SCAN0 relaxation (24 atoms, 72 k-points, spin-polarised, 12 steps): 3.7 h on 32 vCPUs (AMD EPYC)"}, {"method": "r²SCANh", "program": "our DFT code", "values": {"volume": 13.85, "a": 4.911, "c": 7.957}, "magnetic_order": "ferromagnetic", "vCPU_hours": 109, "H100_GPU_hours": 0.0038, "longest_run": "Our DFT code, r²SCANh relaxation (24 atoms, 72 k-points, spin-polarised, 7 steps): 2.1 h on 32 vCPUs (Intel Xeon)"}]}, "without_a_value": [{"methods": ["SCAN in VASP"], "why": "Our set-up doesn't run it."}, {"methods": ["vdW-DF2 in VASP", "PBE in VASP", "OFR2 in VASP"], "why": "It gave no result. The electrons settled in another state when the bands were calculated."}, {"methods": ["PBE+U in our DFT code"], "why": "Our set-up doesn't run it: PBE+U's Hubbard U and elements' energies were fitted to oxides, and don't hold in an alloy."}, {"methods": ["r²SCAN-L in VASP"], "why": "It gave no result. The electrons did not reach self-consistency."}]}